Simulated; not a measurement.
{"formula": "TiRh2Au", "space_group": "P4/mmm", "property": "magnetic ground state among collinear orders", "method": {"name": "r²SCAN", "program": "dft", "known_error": "On metals with no moment on V to Ni or in an f shell in our tests, it told rightly whether a magnet has a net moment or is an antiferromagnet in 4 of 7, gave moments to 7 of 18 that have no magnetic order, and made weak magnets' moments several times too large. Its competing phases and elements may have used any of our builds. Put on one zero, their energies agreed within 0.13 meV per atom in nine of ten, but about one magnetic run in fifty ended in another state."}, "notes": ["The moments are spins alone, and a site's is that within a sphere whose radius is about 0.4 of its atom's shortest bond.", "The values with spin–orbit coupling rest on a further run, with no atom moved and the spins started along c. All the others leave it out."], "caution": "Some of these results are doubtful; see the notes after them.", "structure": {"cell": {"a": 3.969, "c": 3.75}, "sites": [["Ti", "1a", 0, 0, 0], ["Rh", "2e", 0, 0.5, 0.5], ["Au", "1c", 0.5, 0.5, 0]], "relaxed_in": "r²SCAN", "starting_structure": "a calculated one from the Alexandria database"}, "values": {"magnetic_order": "ferromagnetic", "kind_of_order_is_decided_in_this_method": false, "net_moment_μB_per_formula_unit": 0.46, "magnetisation_T": 0.091, "site_moments_μB": {"Ti": -0.1, "Rh": 0.27, "Au": 0.07}, "spin_polarisation_at_fermi_level_percent": -20, "with_spin_orbit": {"sizes_of_spin_moments_μB": {"Rh": 0.23}, "net_spin_moment_μB_per_formula_unit": 0.4}, "without_it_on_the_same_k_points": {"sizes_of_spin_moments_μB": {"Rh": 0.27}, "net_spin_moment_μB_per_formula_unit": 0.46}, "list_of_orders": [{"order": "parallel spins", "energy_meV_per_magnetic_atom": 0}, {"order": "no moments", "energy_meV_per_magnetic_atom": 3.1}]}, "ground_state": {"method": "r²SCAN", "program": "dft", "energy_above_hull_meV_per_atom": 18}, "notes_on_the_results": {"notes": ["By their coarse meshes of k-points, the list's energies can be several meV off.", "The polarisation is averaged over about 0.1 eV, and is negative since it favours the minority spin.", "The magnetic order is undecided, since the lowest states are too close to rank with confidence. One of them has no moments, and the values are for another. DFT often gives a metal weak moments that the real one lacks, so this one's may not be real.", "This is the lowest state found from seven collinear starts. The list's distances and energies, per Rh, are from rougher runs with fewer k-points, on the structure relaxed from parallel spins. With the two compared states relaxed and with the full k-points, the best other state lies 2.4 meV per Rh higher."]}}